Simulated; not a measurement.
{"formula": "CrVO5", "space_group": "Pnma", "property": "orbital make-up of the electronic states", "method": {"name": "r²SCAN+U (U = 1 eV on Cr and 1 eV on V), with Löwdin's projections of the states", "program": "our DFT code", "known_error": "In our tests on eleven compounds of Cr to Ni, VASP's U, which acts on other orbitals than our DFT code's, gave the d states 1 to 9 points more of the valence edge, in one made the lowest empty state another band's, and moved the d states' centre up by up to 0.4 eV and the anion's p down by up to 0.6 in the five where those were compared, while another choice of orbitals often changes a share by 10 to 60% of itself."}, "notes": ["Our DFT code projects the states on free atoms' orbitals, made orthogonal by Löwdin's method, and our own script averages over energy, so counts and shares are approximate.", "A shell's centre is the mean energy of the middle 80% of its filled states, over all its element's atoms, and its marks are the means around their 10% and 90% points. Its count includes its share of the bonds, so a formally empty shell has one too.", "What a shell has below the lowest energy that is counted, as in the 2s bands of N, O and F, is left out, so its count can be short.", "Energies are from the valence-band top, and states are counted down to −12 eV. A shell may have gaps between its marks, so its centre is a mean and needn't be a level. Weight in a distant band can pull a mark far out, and the centre too.", "The U lowers the filled states of the shell that it acts on and raises the empty ones, so these figures depend on its size.", "The shares of the highest filled and the lowest empty state are means over any states that are degenerate with them. Those within 0.3 eV can differ, since a flatter band nearby can outweigh that state.", "The rest of the states lies in shells that aren't named, such as most elements' outer s, or in no orbital, as between the atoms. Most metals' empty p shells aren't projected on, so their neighbours' counts and shares take in part of that weight.", "The remaining notes are on the crystal's structure and ground state.", "r²SCAN+U can choose the wrong magnetic order, or give one to a crystal that really has none.", "A U can give moments to a compound with one d electron that really has none, as it does the metal SrVO₃, and VO₂, whose ions really pair."], "caution": "The crystal's structure or ground state is in some doubt; see the notes after the results.", "values": {"filled_shells": {"Cr 3d": {"electrons_per_atom": 3.9, "centre_eV": -5.18, "lower_mark_eV": -6.1, "upper_mark_eV": -3.1}, "V 3d": {"electrons_per_atom": 2.9, "centre_eV": -3.45, "lower_mark_eV": -5.8, "upper_mark_eV": -0.1}, "O 2p": {"electrons_per_atom": 4.7, "centre_eV": -3.73, "lower_mark_eV": -5.8, "upper_mark_eV": -1.8}}, "shares_within_0.3_eV_of_the_valence_band_top_percent": {"V 3d": 64, "O 2p": 24, "Cr 3d": 10, "the rest": 2}, "shares_within_0.3_eV_of_the_conduction_band_bottom_percent": {"Cr 3d": 45, "O 2p": 28, "V 3d": 21, "the rest": 6}, "shares_of_the_highest_filled_state_percent": {"V 3d": 66, "O 2p": 24, "Cr 3d": 8, "the rest": 2}, "shares_of_the_lowest_empty_state_percent": {"Cr 3d": 41, "V 3d": 29, "O 2p": 24, "the rest": 6}}, "structure": {"cell": {"a": 7.355, "b": 6.558, "c": 7.669}, "sites": [["Cr", "4c", 0.122, 0.25, 0.1246], ["V", "4c", 0.3387, 0.25, 0.737], ["O", "4c", 0.1234, 0.25, 0.6921], ["O", "4c", 0.296, 0.25, 0.9932], ["O", "4c", 0.4399, 0.25, 0.4996], ["O", "8d", 0.1244, 0.0459, 0.25]], "relaxed_in": "r²SCAN+U (U = 1 eV on Cr and 1 eV on V)", "starting_structure": "a calculated one from the Alexandria database"}, "ground_state": {"method": "r²SCAN+U", "program": "our DFT code", "energy_above_hull_meV_per_atom": 90, "magnetic_order": "antiferromagnetic"}, "notes_on_the_results": {"notes": ["The remaining notes are on the crystal's structure and ground state.", "Another structure of this formula, one built by analogy with a form of VMoO₅, in space group P4/n, lies 13 meV per atom below the crystal.", "The electrons with a U may settle in several states, and this is the lowest that a search found in this cell."]}, "run_times": {"this_property": ["Our DFT code, r²SCAN+U single point with density of states (56 atoms, 36 k-points, 288-point k-mesh for the density of states, spin-polarised): 9.0 min on 16 vCPUs (AMD EPYC)."]}}